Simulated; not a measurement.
{"material": "amorphous SiO₂/largely crystalline HfO₂ with an oxide layer of 75% Ce and 25% V", "family": "dipole layers between amorphous silica and largely crystalline hafnia", "design": {"dopant": "V", "codopant": "Ce", "share": 75}, "added_cations_1e14_per_cm2": {"Ce": 5.44, "V": 1.81}, "method": "Learned potentials made this structure. NEP89 quenched the two films, and PET-MAD relaxed them, and then, with every mass set to 25 u, melted the middle of the stack at 5000 K, held it at 3200 K for 4.5 ps, cooled it to 1400 K in 9 ps and then to 100 K, and relaxed it. r²SCAN at 500 eV (PAW, Γ point, dipole correction) then relaxed it for up to 12 steps, towards 0.12 eV/Å. Atoms tagged 0 stayed where the potentials put them, and those tagged 2 moved as one body. The undoped stacks' and crystalline oxides' values were calculated beforehand in the DFT code, with the same PAW files. A threshold shift is the vacuum step of a blank, which is the same stack with a layer of HfO₂, less this stack's.", "check_against_measurements": "This method missed its check: for six elements, differences between mean shifts were 0.32 V off, where 0.25 was allowed and predicting no change gives 0.44. That supports a large change's direction, and not its size. The other quantities are unchecked. No measured shift was compared for Ce. No measured shift was compared for V.", "limits": "There is no silicon channel, gate metal or fixed charge, and the layer was put at the interface by hand. The potentials have no explicit long-range electrostatics. PET-MAD's energies favour large dipoles more than r²SCAN's do, so it probably exaggerates differences between layers. The slab's free faces can set its gap. The melt's height is fixed by an assumed volume for each oxide, which the added thickness mostly repeats.", "note": "This is one small glass. Its step scatters from glass to glass by 0.6 to 1.2 V, depending on the layer, so only the mean of many is a prediction. A state's shares are as the DFT code divides it among the atoms, and another division would give other shares.", "zero_of_the_shifts": "The blank only adds HfO₂ to HfO₂, which should shift nothing, yet its vacuum step lies 0.26 ± 0.05 V from that of the stack with no layer, for an unknown cause. So the zero of these shifts is unsure by about that much, and those from the blank were mostly more negative than the measured ones.", "threshold_shift_of_all_cells_V": {"mean": -0.461, "standard_error": 0.061, "cells": 122, "mean_from_the_stack_with_no_layer": -0.198}, "r2SCAN": {"vacuum_step_hafnia_less_silica_eV": -0.923, "slab_gap_eV": 1.406, "highest_filled_state_shares": {"O": 0.95, "Si": 0.0, "Hf": 0.05, "V": 0.0, "Ce": 0.0}, "lowest_empty_state_shares": {"O": 0.03, "Si": 0.0, "Hf": 0.0, "V": 0.0, "Ce": 0.97}, "threshold_shift_V": -0.428, "largest_force_left_eV_per_angstrom": 0.119, "dopants": {"Ce": {"effective_coordination_number": 4.73, "oxygen_bond_angstrom": 2.213, "share_of_its_oxygens_on_Si": 0.19, "share_of_its_oxygens_on_Hf": 0.73}, "V": {"effective_coordination_number": 3.78, "oxygen_bond_angstrom": 1.747, "share_of_its_oxygens_on_Si": 0.22, "share_of_its_oxygens_on_Hf": 0.67}}, "Si_O_Si_bridges": 43, "oxygens_on_one_Si": 10, "O_O_bonds": 0}, "structure_from_the_learned_potentials": {"cell_angstrom": [10.5, 10.5, 30.0], "elements": "O O O O Si O O Si O Si O Si O O O O O Si Si O O Si Si Si O Si O O O Si O O O Si Si O O O Si O Si O O Si O Si O O Si O O O O O Si O O O O O O Si O Si Si O O O Si O O Si O O Hf O O O O O Hf O Hf Hf O O O Hf Hf O Hf Hf O O Hf Hf O O O O O O O O O Hf O O Hf Hf O O O O O O O Hf O O O Hf Hf Hf O Hf Hf O O O Hf O O O Hf O O O Hf O Hf O Hf O V Ce O Ce O O O O Ce Ce O O O O Ce O Ce O O O O O V O O", "tags": "1110101011001110101010100111111101010000011100000000000110011100111100011122121222121121222221111111221212212122121121211121112222122112211121221111111111111111111111111", "positions_angstrom": [[2.817, 5.215, 11.996], [7.937, 8.597, 9.726], [8.779, 3.388, 13.281], [5.884, 2.443, 5.77], [0.019, 10.231, 15.484], [0.564, 1.267, 5.685], [7.14, 0.626, 14.443], [8.22, 1.629, 8.57], [8.765, 6.256, 9.917], [3.014, 5.908, 10.548], [4.979, 0.571, 7.536], [3.121, 4.092, 7.953], [8.079, 7.84, 12.065], [0.578, 9.248, 9.908], [4.34, 6.898, 10.478], [8.508, 2.124, 5.531], [9.497, 10.174, 11.477], [9.2, 8.319, 6.148], [1.663, 8.289, 9.261], [8.0, 7.351, 5.542], [5.65, 1.076, 10.023], [5.835, 0.018, 8.789], [8.208, 9.208, 11.195], [1.862, 1.843, 9.048], [3.276, 1.653, 5.902], [4.345, 7.978, 9.261], [8.177, 1.87, 10.176], [3.25, 4.81, 9.389], [9.936, 6.165, 12.482], [2.664, 4.087, 13.22], [7.522, 5.163, 11.841], [1.749, 6.838, 10.03], [7.012, 6.582, 7.819], [8.619, 6.324, 11.574], [3.934, 6.487, 6.44], [3.108, 8.981, 9.508], [9.583, 1.3, 7.767], [5.411, 6.386, 5.746], [4.66, 1.943, 6.72], [0.157, 7.94, 5.498], [6.974, 6.236, 6.217], [1.611, 0.291, 11.898], [3.025, 1.738, 10.175], [7.298, 3.884, 12.837], [1.915, 0.639, 7.956], [9.534, 1.0, 6.164], [1.792, 3.168, 8.085], [2.84, 7.321, 5.581], [8.152, 7.243, 8.779], [7.395, 0.229, 8.382], [2.162, 9.77, 5.695], [4.149, 7.168, 7.882], [7.429, 4.682, 5.899], [3.195, 5.057, 6.665], [1.643, 8.293, 6.078], [1.379, 9.951, 16.342], [7.114, 8.382, 14.8], [9.048, 9.944, 5.896], [7.467, 2.858, 7.812], [10.038, 8.741, 14.962], [2.85, 2.59, 12.62], [6.865, 1.394, 11.054], [4.41, 3.12, 7.809], [1.981, 0.748, 6.31], [2.967, 1.226, 11.759], [0.506, 1.462, 9.931], [5.582, 8.977, 9.125], [9.191, 0.005, 16.415], [7.337, 3.072, 6.204], [9.196, 7.953, 7.75], [1.437, 8.235, 7.675], [0.424, 0.08, 10.816], [6.727, 4.648, 16.596], [6.965, 9.951, 16.933], [2.206, 0.575, 24.074], [0.454, 6.973, 24.498], [4.012, 10.393, 15.549], [2.21, 9.822, 22.49], [7.397, 3.181, 20.863], [5.707, 9.829, 22.486], [9.205, 0.576, 24.072], [5.706, 7.302, 22.687], [9.192, 9.51, 20.236], [5.706, 0.579, 24.07], [4.954, 0.712, 19.121], [5.071, 7.608, 13.536], [5.706, 2.052, 22.68], [5.048, 10.161, 17.404], [7.457, 8.416, 22.97], [7.457, 4.533, 24.443], [5.706, 5.828, 24.075], [0.458, 3.161, 22.972], [3.958, 4.532, 24.446], [0.422, 8.5, 20.808], [8.664, 4.545, 17.354], [9.106, 2.21, 20.16], [0.232, 3.321, 20.799], [4.206, 3.312, 20.898], [3.695, 5.602, 17.198], [8.892, 6.428, 15.817], [0.456, 4.531, 24.443], [9.207, 7.297, 22.677], [7.655, 0.469, 20.336], [7.459, 6.976, 24.497], [7.37, 8.419, 20.816], [7.457, 3.165, 22.969], [2.206, 7.294, 22.684], [10.46, 4.182, 16.127], [3.955, 8.414, 22.974], [7.142, 7.184, 19.093], [7.457, 9.783, 24.445], [0.455, 9.781, 24.44], [5.324, 6.241, 19.65], [2.206, 2.044, 22.682], [10.458, 5.383, 18.416], [4.044, 8.844, 20.882], [3.954, 6.974, 24.502], [5.868, 4.304, 20.171], [9.208, 2.047, 22.682], [3.141, 9.222, 18.2], [2.287, 0.713, 19.975], [2.264, 9.258, 20.131], [3.956, 3.165, 22.972], [10.15, 2.913, 14.563], [10.16, 0.569, 19.711], [5.872, 9.998, 20.432], [2.206, 5.825, 24.075], [5.706, 4.58, 22.488], [3.956, 1.724, 24.498], [3.958, 9.782, 24.447], [1.676, 4.852, 17.229], [7.455, 1.726, 24.495], [9.204, 9.825, 22.487], [2.504, 8.491, 14.399], [3.981, 7.211, 18.388], [9.207, 4.574, 22.486], [0.456, 1.722, 24.501], [5.885, 1.592, 16.57], [8.388, 8.472, 16.399], [2.737, 3.063, 17.045], [9.206, 5.827, 24.069], [3.643, 4.343, 14.478], [0.457, 8.41, 22.969], [2.209, 4.573, 22.491], [7.479, 1.077, 15.979], [6.188, 6.461, 15.075], [6.388, 4.473, 14.019], [5.433, 9.558, 13.568], [8.867, 2.914, 18.398], [7.73, 5.302, 19.121], [1.45, 6.533, 16.091], [6.579, 2.574, 12.106], [0.176, 6.498, 14.517], [0.864, 5.487, 20.36], [5.116, 3.471, 18.539], [2.302, 7.118, 19.468], [0.212, 1.013, 14.53], [8.803, 8.378, 18.547], [3.165, 2.382, 19.27], [7.06, 10.326, 11.684], [4.794, 3.682, 16.329], [1.108, 4.157, 13.76], [4.189, 0.328, 12.322], [4.358, 8.097, 16.453], [8.456, 2.522, 15.833], [5.651, 8.715, 18.831], [2.877, 9.083, 15.841], [2.21, 4.463, 19.208], [6.862, 7.22, 17.134]]}, "structure_after_r2SCAN": {"cell_angstrom": [10.5, 10.5, 30.0], "elements": "O O O O Si O O Si O Si O Si O O O O O Si Si O O Si Si Si O Si O O O Si O O O Si Si O O O Si O Si O O Si O Si O O Si O O O O O Si O O O O O O Si O Si Si O O O Si O O Si O O Hf O O O O O Hf O Hf Hf O O O Hf Hf O Hf Hf O O Hf Hf O O O O O O O O O Hf O O Hf Hf O O O O O O O Hf O O O Hf Hf Hf O Hf Hf O O O Hf O O O Hf O O O Hf O Hf O Hf O V Ce O Ce O O O O Ce Ce O O O O Ce O Ce O O O O O V O O", "tags": "1110101011001110101010100111111101010000011100000000000110011100111100011122121222121121222221111111221212212122121121211121112222122112211121221111111111111111111111111", "positions_angstrom": [[2.647, 5.194, 11.934], [7.91, 8.583, 9.711], [8.639, 3.485, 13.287], [5.884, 2.443, 5.77], [-0.464, 9.998, 15.348], [0.564, 1.267, 5.685], [6.896, 0.414, 14.179], [8.22, 1.629, 8.57], [8.821, 6.244, 9.858], [2.948, 5.918, 10.522], [4.979, 0.571, 7.536], [3.121, 4.092, 7.953], [8.116, 7.792, 12.016], [0.57, 9.281, 9.904], [4.289, 6.894, 10.481], [8.508, 2.124, 5.531], [9.471, 10.173, 11.474], [9.2, 8.319, 6.148], [1.644, 8.313, 9.257], [8.0, 7.351, 5.542], [5.628, 1.081, 10.005], [5.835, 0.018, 8.789], [8.198, 9.185, 11.18], [1.862, 1.843, 9.048], [3.276, 1.653, 5.902], [4.326, 7.978, 9.261], [8.167, 1.851, 10.18], [3.233, 4.823, 9.377], [9.908, 6.035, 12.391], [2.524, 4.106, 13.178], [7.47, 5.133, 11.666], [1.7, 6.856, 10.004], [7.012, 6.582, 7.819], [8.603, 6.277, 11.492], [3.934, 6.487, 6.44], [3.094, 8.986, 9.515], [9.583, 1.3, 7.767], [5.411, 6.386, 5.746], [4.66, 1.943, 6.72], [0.157, 7.94, 5.498], [6.974, 6.236, 6.217], [1.56, 0.352, 11.918], [3.007, 1.775, 10.188], [7.185, 3.92, 12.716], [1.915, 0.639, 7.956], [9.534, 1.0, 6.164], [1.792, 3.168, 8.085], [2.84, 7.321, 5.581], [8.152, 7.243, 8.779], [7.395, 0.229, 8.382], [2.162, 9.77, 5.695], [4.149, 7.168, 7.882], [7.429, 4.682, 5.899], [3.195, 5.057, 6.665], [1.643, 8.293, 6.078], [0.843, 9.613, 16.249], [6.685, 7.925, 14.469], [9.048, 9.944, 5.896], [7.467, 2.858, 7.812], [9.53, 8.558, 14.731], [2.884, 2.607, 12.662], [6.846, 1.355, 11.037], [4.41, 3.12, 7.809], [1.981, 0.748, 6.31], [2.928, 1.264, 11.759], [0.495, 1.478, 9.922], [5.561, 8.981, 9.139], [8.692, -0.258, 16.278], [7.337, 3.072, 6.204], [9.196, 7.953, 7.75], [1.437, 8.235, 7.675], [0.393, 0.104, 10.815], [6.33, 4.328, 16.421], [6.378, 9.586, 16.449], [1.666, 0.323, 23.846], [-0.087, 6.722, 24.27], [3.423, 10.033, 15.363], [1.669, 9.57, 22.262], [6.873, 2.959, 20.636], [5.166, 9.577, 22.258], [8.665, 0.324, 23.844], [5.166, 7.05, 22.459], [8.659, 9.288, 20.006], [5.166, 0.327, 23.842], [4.426, 0.432, 18.855], [4.418, 7.613, 13.409], [5.166, 1.8, 22.452], [4.549, 9.88, 17.14], [6.917, 8.164, 22.742], [6.916, 4.282, 24.215], [5.165, 5.576, 23.847], [-0.083, 2.91, 22.744], [3.417, 4.281, 24.218], [-0.12, 8.248, 20.57], [8.255, 4.432, 17.206], [8.567, 1.98, 19.903], [-0.317, 3.074, 20.586], [3.666, 3.058, 20.684], [3.343, 5.306, 17.14], [8.702, 6.224, 15.836], [-0.084, 4.28, 24.215], [8.666, 7.045, 22.449], [7.109, 0.238, 20.078], [6.919, 6.724, 24.269], [6.839, 8.183, 20.586], [6.917, 2.914, 22.741], [1.666, 7.042, 22.456], [10.14, 3.949, 16.063], [3.415, 8.162, 22.746], [6.665, 6.955, 18.849], [6.916, 9.532, 24.217], [-0.086, 9.529, 24.212], [4.887, 5.991, 19.47], [1.666, 1.793, 22.454], [10.049, 5.217, 18.279], [3.522, 8.56, 20.624], [3.414, 6.722, 24.274], [5.325, 4.063, 20.033], [8.667, 1.796, 22.454], [2.636, 8.926, 17.963], [1.75, 0.415, 19.739], [1.727, 8.971, 19.899], [3.415, 2.913, 22.744], [9.959, 2.763, 14.487], [9.627, 0.342, 19.481], [5.346, 9.738, 20.199], [1.665, 5.573, 23.847], [5.165, 4.328, 22.26], [3.415, 1.473, 24.27], [3.417, 9.531, 24.219], [1.318, 4.658, 17.145], [6.915, 1.474, 24.267], [8.663, 9.573, 22.259], [1.796, 8.148, 14.262], [3.519, 6.971, 18.247], [8.667, 4.322, 22.258], [-0.084, 1.471, 24.273], [5.481, 1.306, 16.31], [7.89, 8.147, 16.141], [2.328, 2.837, 16.838], [8.666, 5.576, 23.841], [3.495, 4.57, 14.39], [-0.083, 8.159, 22.741], [1.668, 4.322, 22.262], [7.133, 0.831, 15.756], [5.326, 6.256, 14.852], [6.17, 4.55, 13.779], [5.224, 9.44, 13.487], [8.42, 2.715, 18.149], [7.367, 5.127, 18.942], [1.164, 6.45, 16.136], [6.533, 2.548, 12.063], [-0.075, 6.417, 14.461], [0.341, 5.224, 20.213], [4.688, 3.147, 18.402], [1.82, 6.805, 19.281], [-0.162, 0.812, 14.471], [8.264, 8.187, 18.3], [2.66, 2.081, 19.052], [7.02, 10.274, 11.621], [4.462, 3.384, 16.269], [0.989, 4.009, 13.757], [4.147, 0.341, 12.27], [3.853, 7.761, 16.253], [8.115, 2.219, 15.592], [5.17, 8.471, 18.571], [2.3, 8.698, 15.705], [1.711, 4.126, 19.067], [6.386, 6.888, 16.88]]}, "run_times": ["melt and quench of 2 cells with the learned potential PET-MAD, 64 runs (169 atoms): 2,076 to 7,426 s each on 4 vCPUs (AMD EPYC, Intel Xeon).", "r²SCAN relaxation, 126 runs (169 atoms): 527 to 4,284 s each on 16 vCPUs (AMD EPYC, Intel Xeon).", "HSE06 single point, 4 runs (169 atoms): 1,064 to 1,341 s each on 16 vCPUs (AMD EPYC, Intel Xeon).", "r²SCAN relaxation, with no result as it passed its time limit: 21,604 s on 16 vCPUs (Intel Xeon)."]}